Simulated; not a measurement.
{"material": "amorphous Er₀.₈Ti₀.₂O₀.₉₇N₀.₄₂ on Ge", "family": "amorphous insulators on silicon, germanium and other cubic channels", "design": {"channel": "Ge", "host": "Er", "guest": "Ti", "share": 0.2, "nitrogen": 0.3}, "what": "one cell of amorphous Er₀.₈Ti₀.₂O₀.₉₇N₀.₄₂", "formula": "Er34Ti9N18O42", "method": "Quenched from the melt with the learned potential PET-MAD, which also gave the vibrations, and relaxed with its cell in r²SCAN (our DFT code). The gap with vibrations is from one snapshot, so its difference from the gap at rest is noisy. A gap is at Γ. It passes over one filled level for every 20 anions, and up to as many empty ones that are spread over fewer than ten atoms. The optical permittivity is from r²SCAN in VASP.", "check_against_measurements": {"summary": "This method failed its check, against internal photoemission from one group on 12 channels and photoemission from seven groups on silicon. Between channels, a change in the insulator's conduction edge over the channel's valence edge was 0.68 eV off (root mean square), where 0.5 was allowed and predicting no change gives 0.70. A change of insulator was 0.69 eV off for electrons, against 0.64, and 0.87 for holes, against 0.92. Without silica, both were about twice as far off as predicting no change. Against internal photoemission, the conduction edges of insulators other than silica lay 0.5 eV too low on silicon, on average, and 0.5 eV too high on germanium. Barriers for holes were 0.7 eV too high on average, and Al₂O₃'s and HfO₂'s on silicon 0.9 to 2.3 eV too high. Nine of the alloy channels weren't compared, SiGe among them. The channel's gap, which the barrier for electrons subtracts, is unchecked, as are the density, the permittivity and the bonds.", "properties": {}}, "known_limit": "Where our DFT code holds a lanthanide's 4f shell in the core, it uses pslibrary's PAW files with an added f projector. That projector was set by agreement with VASP, so a repeat in VASP isn't wholly independent.", "caveats": ["The learned potential treated Er as Y. DFT has Er with its 4f shell in the core, so the edges leave out any 4f levels.", "By our own rule, a cell is partly crystallised if its cations' strongest Bragg peak is over half a perfect crystal's. Glassy ones have 0.15 to 0.4 of it, and some lie between.", "The hybrid's gaps of these glasses can miss those of real films by about 2 eV either way. Silica's is 9.9 eV against a measured 8.9 (Afanas'ev and Stesmans, 2000)."], "quench_ps": 13.8, "partly_crystallised": false, "density_g_cm3": 8.179, "optical_permittivity_zz": 4.739, "gap_ev": {"r2scan": 2.663, "hse06": 3.537, "dielectric_dependent_pbe0": 3.97, "dielectric_dependent_pbe0_with_vibrations": 3.724}, "cations": {"Er": {"anions_around": 6.235, "median_bond_angstrom": 2.271}, "Ti": {"anions_around": 5.0, "median_bond_angstrom": 1.931}}, "largest_force_left_ev_angstrom": 0.091, "structure_from_learned_potential": {"lattice_angstrom": [[11.45, 0.0, 0.0], [0.0, 11.45, 0.0], [0.0, 0.0, 11.45]], "sites_fractional": [["N", 0.6653, 0.1132, 0.321], ["Er", 0.5543, 0.0093, 0.6299], ["Er", 0.3022, 0.0853, 0.7833], ["O", 0.4055, 0.8407, 0.3721], ["Er", 0.5389, 0.7304, 0.4669], ["O", 0.9181, 0.0085, 0.8749], ["O", 0.1156, 0.7246, 0.6972], ["Er", 0.8407, 0.3246, 0.7961], ["O", 0.1601, 0.0372, 0.9065], ["O", 0.4242, 0.496, 0.6332], ["Er", 0.0344, 0.2186, 0.2874], ["O", 0.1826, 0.7968, 0.9473], ["O", 0.9237, 0.4122, 0.6249], ["O", 0.9508, 0.684, 0.3539], ["Ti", 0.5877, 0.2733, 0.6275], ["Er", 0.0718, 0.8786, 0.8081], ["O", 0.032, 0.5924, 0.9502], ["N", 0.8757, 0.1666, 0.1483], ["Er", 0.7838, 0.0103, 0.4542], ["N", 0.5296, 0.3103, 0.4631], ["O", 0.7511, 0.6125, 0.1882], ["Er", 0.0348, 0.9102, 0.2519], ["O", 0.1698, 0.4843, 0.6934], ["Ti", 0.8359, 0.0393, 0.7273], ["N", 0.4711, 0.2054, 0.7191], ["O", 0.7, 0.6278, 0.4266], ["O", 0.4236, 0.784, 0.6232], ["O", 0.27, 0.3848, 0.9317], ["O", 0.1551, 0.1771, 0.4353], ["O", 0.825, 0.5142, 0.8405], ["Er", 0.9954, 0.5835, 0.7594], ["Er", 0.7742, 0.3228, 0.0683], ["Er", 0.5723, 0.0951, 0.9141], ["N", 0.9043, 0.9276, 0.629], ["O", 0.6412, 0.7595, 0.9669], ["O", 0.7778, 0.3698, 0.44], ["O", 0.7113, 0.2309, 0.9089], ["Er", 0.8875, 0.497, 0.3088], ["N", 0.1963, 0.5824, 0.1297], ["Er", 0.0879, 0.4273, 0.0246], ["Ti", 0.8041, 0.7891, 0.7028], ["O", 0.6611, 0.4826, 0.0115], ["N", 0.9285, 0.178, 0.6859], ["O", 0.4174, 0.4222, 0.1348], ["O", 0.6398, 0.8939, 0.4963], ["Er", 0.064, 0.0746, 0.5693], ["Er", 0.6221, 0.5221, 0.831], ["O", 0.2218, 0.7009, 0.4813], ["Ti", 0.4318, 0.4545, 0.4749], ["Er", 0.3536, 0.5525, 0.007], ["Er", 0.2868, 0.8873, 0.5129], ["O", 0.6641, 0.6767, 0.7003], ["Er", 0.7927, 0.8847, 0.9582], ["Er", 0.3252, 0.7141, 0.2585], ["N", 0.2872, 0.3908, 0.4597], ["Er", 0.0085, 0.1267, 0.9948], ["O", 0.4583, 0.9639, 0.7988], ["O", 0.3881, 0.1266, 0.9697], ["Er", 0.5705, 0.5265, 0.2002], ["Er", 0.3188, 0.3634, 0.7439], ["N", 0.6713, 0.3934, 0.6934], ["N", 0.6719, 0.0034, 0.0658], ["N", 0.8874, 0.7602, 0.8311], ["N", 0.9179, 0.1582, 0.4456], ["Er", 0.8394, 0.6072, 0.0148], ["Er", 0.0359, 0.7488, 0.5114], ["O", 0.2118, 0.2244, 0.6704], ["O", 0.107, 0.0573, 0.1529], ["Er", 0.1068, 0.3603, 0.5477], ["O", 0.8889, 0.6674, 0.6112], ["Er", 0.2147, 0.4548, 0.2873], ["Er", 0.3437, 0.2013, 0.4403], ["Ti", 0.1084, 0.7153, 0.0691], ["Er", 0.343, 0.2554, 0.1008], ["Er", 0.7798, 0.7523, 0.2998], ["Er", 0.2869, 0.6383, 0.6545], ["N", 0.4423, 0.5748, 0.3646], ["O", 0.8415, 0.9395, 0.2812], ["N", 0.7027, 0.9331, 0.7722], ["Ti", 0.7608, 0.0603, 0.1903], ["Er", 0.2539, 0.954, 0.0564], ["O", 0.4144, 0.0351, 0.4996], ["N", 0.4616, 0.6746, 0.118], ["Er", 0.7624, 0.5257, 0.5767], ["N", 0.7063, 0.1461, 0.5941], ["N", 0.1787, 0.8177, 0.1775], ["O", 0.9693, 0.3024, 0.9385], ["O", 0.9122, 0.4534, 0.122], ["Er", 0.5292, 0.7847, 0.7984], ["Ti", 0.8481, 0.2476, 0.5541], ["O", 0.0969, 0.9188, 0.4376], ["O", 0.608, 0.8239, 0.2541], ["O", 0.6678, 0.3559, 0.2295], ["Ti", 0.6595, 0.2742, 0.365], ["O", 0.1683, 0.309, 0.163], ["O", 0.3842, 0.1499, 0.2602], ["Er", 0.4971, 0.9951, 0.2972], ["Ti", 0.5492, 0.8058, 0.1043], ["O", 0.9422, 0.7778, 0.0957], ["O", 0.1933, 0.9647, 0.6718], ["O", 0.4313, 0.916, 0.1232], ["O", 0.436, 0.6166, 0.8404], ["N", 0.0451, 0.4043, 0.3626]]}, "structure_after_r2scan": {"lattice_angstrom": [[11.067, 0.222, 0.251], [0.222, 11.411, 0.266], [0.251, 0.266, 11.337]], "sites_fractional": [["N", 0.6651, 0.0933, 0.3161], ["Er", 0.5571, 0.0314, 0.6426], ["Er", 0.3026, 0.0852, 0.7508], ["O", 0.4008, 0.8608, 0.364], ["Er", 0.5553, 0.7399, 0.4419], ["O", 0.9317, 0.0104, 0.8721], ["O", 0.1317, 0.7337, 0.6486], ["Er", 0.8484, 0.3398, 0.7979], ["O", 0.1719, 0.031, 0.8858], ["O", 0.4386, 0.4538, 0.6212], ["Er", 0.0222, 0.245, 0.289], ["O", 0.1856, 0.7947, 0.938], ["O", 0.9351, 0.4579, 0.6554], ["O", 0.9646, 0.635, 0.3386], ["Ti", 0.5787, 0.307, 0.6334], ["Er", 0.0797, 0.8809, 0.7965], ["O", 0.0305, 0.5972, 0.9531], ["N", 0.9088, 0.1395, 0.1502], ["Er", 0.7777, 0.0017, 0.4625], ["N", 0.5051, 0.2972, 0.4372], ["O", 0.7169, 0.6179, 0.1854], ["Er", 0.0716, 0.9851, 0.259], ["O", 0.1769, 0.4922, 0.7051], ["Ti", 0.8416, 0.0588, 0.7362], ["N", 0.4859, 0.2112, 0.7378], ["O", 0.7275, 0.6358, 0.428], ["O", 0.4056, 0.7482, 0.6006], ["O", 0.2598, 0.3759, 0.9509], ["O", 0.1512, 0.1413, 0.3913], ["O", 0.8273, 0.5304, 0.8456], ["Er", 1.0, 0.6034, 0.7609], ["Er", 0.7952, 0.307, 0.0787], ["Er", 0.5881, 0.1075, 0.9174], ["N", 0.8979, 0.9485, 0.6265], ["O", 0.6671, 0.7342, 0.9718], ["O", 0.734, 0.3866, 0.4776], ["O", 0.7381, 0.2228, 0.9178], ["Er", 0.8294, 0.4828, 0.3291], ["N", 0.19, 0.6002, 0.1387], ["Er", 0.0841, 0.4348, 0.0373], ["Ti", 0.8014, 0.8076, 0.6968], ["O", 0.6788, 0.4591, 0.0279], ["N", 0.9332, 0.203, 0.6664], ["O", 0.4323, 0.3924, 0.1192], ["O", 0.64, 0.8875, 0.5437], ["Er", 0.0507, 0.0684, 0.5462], ["Er", 0.6284, 0.5285, 0.8581], ["O", 0.1983, 0.6669, 0.4182], ["Ti", 0.4191, 0.443, 0.4578], ["Er", 0.3481, 0.5368, 0.0214], ["Er", 0.2901, 0.8913, 0.5222], ["O", 0.6601, 0.6843, 0.7124], ["Er", 0.7958, 0.8847, 0.9578], ["Er", 0.3212, 0.726, 0.253], ["N", 0.2543, 0.4125, 0.457], ["Er", 0.0271, 0.1306, 0.9798], ["O", 0.4368, 0.9414, 0.7824], ["O", 0.4032, 0.1091, 0.9938], ["Er", 0.5648, 0.4849, 0.2024], ["Er", 0.3258, 0.3705, 0.7668], ["N", 0.6698, 0.4016, 0.7204], ["N", 0.6817, 0.0006, 0.0807], ["N", 0.8959, 0.7775, 0.818], ["N", 0.903, 0.148, 0.4256], ["Er", 0.8338, 0.5997, 0.0212], ["Er", 0.0303, 0.7483, 0.48], ["O", 0.2201, 0.2467, 0.6822], ["O", 0.1636, 0.0979, 0.1176], ["Er", 0.097, 0.3656, 0.5888], ["O", 0.8863, 0.6934, 0.6055], ["Er", 0.1324, 0.5048, 0.3199], ["Er", 0.3304, 0.1961, 0.4269], ["Ti", 0.1011, 0.7299, 0.0723], ["Er", 0.3193, 0.2409, 0.1099], ["Er", 0.8161, 0.7471, 0.2694], ["Er", 0.2779, 0.6081, 0.5838], ["N", 0.4521, 0.5834, 0.3769], ["O", 0.8741, 0.9244, 0.3019], ["N", 0.7002, 0.9791, 0.7907], ["Ti", 0.7823, 0.0413, 0.1989], ["Er", 0.2778, 0.9517, 0.0282], ["O", 0.3827, 0.0524, 0.5491], ["N", 0.4661, 0.6408, 0.1241], ["Er", 0.7629, 0.546, 0.5987], ["N", 0.6909, 0.1708, 0.5609], ["N", 0.1632, 0.8435, 0.1695], ["O", 0.9727, 0.3116, 0.9485], ["O", 0.9129, 0.4448, 0.1459], ["Er", 0.4862, 0.7595, 0.7671], ["Ti", 0.8556, 0.263, 0.5249], ["O", 0.1087, 0.9138, 0.4369], ["O", 0.6236, 0.8162, 0.2677], ["O", 0.7069, 0.3453, 0.2548], ["Ti", 0.6557, 0.244, 0.387], ["O", 0.1611, 0.3494, 0.1978], ["O", 0.3883, 0.1389, 0.2603], ["Er", 0.5097, 0.9883, 0.2386], ["Ti", 0.5749, 0.7512, 0.1148], ["O", 0.9121, 0.7674, 0.0894], ["O", 0.1783, 0.9796, 0.6603], ["O", 0.4412, 0.8684, 0.1128], ["O", 0.4345, 0.5896, 0.8492], ["N", 0.9815, 0.3801, 0.4171]]}, "run_times": ["r²SCAN and HSE06 on the channel's crystal in our DFT code (8 atoms): 44 s on 16 vCPUs (Intel Xeon).", "melt, quench and vibrations of the glass with PET-MAD, 6 runs (103 atoms): 1,986 to 2,089 s each on 4 vCPUs (AMD EPYC).", "r²SCAN relaxation of the glass in our DFT code, 6 runs (103 atoms): 227 to 1,022 s each on 16 vCPUs (AMD EPYC, Intel Xeon).", "levels of the glass in our DFT code, once with HSE06 and twice with dielectric-dependent PBE0, 6 runs (103 atoms): 323 to 1,323 s each on 16 vCPUs (AMD EPYC, Intel Xeon).", "melt and quench of the insulator on the channel with PET-MAD, 10 runs (231 atoms): 591 to 1,296 s each on 16 vCPUs (AMD EPYC, Intel Xeon).", "r²SCAN relaxation of the stack in our DFT code, 10 runs (231 atoms): 467 to 836 s each on 16 vCPUs (AMD EPYC, Intel Xeon)."]}